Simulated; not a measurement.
{"property": "XPS core-level shifts at a defect", "host": "bixbyite Y₂O₃", "formula": "Y2O3", "space_group": "Ia-3", "defect": "Ti on a site of Y", "symbol": "Ti_Y(+1)", "charge": 1, "series": ["Core-level shifts of the host's atoms around a guest on a site of Y in bixbyite Y₂O₃"], "method": "Every value is calculated by DFT, and not measured, in the plane-wave PAW program VASP 6.6.1. The cell has 160 sites, on a lattice from r²SCAN in our DFT code, with one mean-value k-point, a cutoff of 410 eV and the PAW files O, Ti_sv and Y_sv. The start is the lowest state of this charge in an earlier search of many sites, shapes and spins, in r²SCAN and HSE06. Its relaxation is in the meta-GGA r²SCAN, as a closed shell. That state's bonds, charges and core levels are used to choose at most three atoms, within 5.5 Å of the defect. On that structure, r²SCAN, the screened hybrid HSE06 and the GGA PBEsol give each one's binding energy as the difference of two total energies (ΔSCF), without and with a whole core hole. Its electron leaves the cell, the valence electrons relax, and the atoms and the other core electrons are held. The hole has no spin, and there is no spin–orbit coupling. Such an energy holds a constant of the PAW file, so only its shift is given, from a reference in the same supercell. Our own code aligns each cell with the perfect one by its far atoms' core levels, and takes out the potential of a charged defect's images, as Kumagai and Oba's point charges (Phys. Rev. B 89, 195205) in the crystal's calculated static permittivity. Bader charges are from critic2, with the smooth valence density summed in the whole density's basins, so they can differ from all-electron ones. The warm-ups start from neutral atoms' density, which in a charged cell draws a harmless warning from VASP's mixer (BRMIX).", "definitions": "A positive shift is to a higher binding energy. It's that between two peaks of one sample, with one Fermi level, in the limit of few defects. A defect that moves the Fermi level also moves all the peaks together, which isn't counted. A charged defect's own potential is counted, with no screening by free carriers or by a nearby defect of the other sign. The initial-state part is from the Kohn–Sham core level in the ground state, and the screening part is the rest, which is negative where the electrons screen the hole better than at the reference. The final state is the one that an SCF with a closed shell reached, and there are no satellites, widths or intensities. Few atoms lie beside a dilute defect, so a shift doesn't show that its peak could be seen. A small v is a vacancy.", "lab_check": "This method missed its lab check, whose mark was a mean miss of 25%. On 36 shifts of a host's atom with one or two known bonds changed, r²SCAN's mean miss was 0.63 eV, or 56% of the measured shifts' mean size (59% in HSE06 and 52% in PBEsol). Of the 34 that were measured at 0.3 eV or more, it gave 33 the right sign and 1 almost no shift, but it gave the smaller shift of Si–H in silicon the wrong sign. All are lines of O, C, Si, Ge or As, so no metal's line was checked, and none was measured at a lone defect in a bulk crystal. They are of the same bond at a surface, at an interface or in a film, where its strain, screening and charge differ. Our shift was too large in 13 of the 14 where our defect was charged (mostly O–H), and too small in 15 of the 22 where it was neutral. On 6 shifts between two forms of a guest, mostly in heavily doped or implanted samples, r²SCAN's mean miss was 2.55 eV (89%), with every sign right. Most of that miss is from two shifts in SiO₂ between forms of opposite charge, which it made about 2.5 times too large.", "known_error": "In our tests in r²SCAN, a cell about twice as large moved 35 shifts at 16 charged defects by a mean 0.02 eV (1.5% of their mean size) and at most 0.08, and 12 shifts at 6 neutral ones by a mean 0.04 eV (6%) and at most 0.15, at a deep defect in silicon. A cutoff of 600 eV with harder PAW files for the light elements moved 20 shifts by a mean 0.01 eV (0.7%). Like atoms' core levels in the perfect cells differ by up to 0.04 eV, and mostly by under 0.01, so a shift of under 0.1 eV means little. Searching 47 defects again, with three times the random moves, found a state that was over 0.1 eV lower at 5 of their 154 stable charges (3%), all in oxides.", "notes": ["Ti's own line isn't given, as this defect is the reference for Ti's other forms in this crystal."], "lines": [{"line": "O 1s", "atom": "O3", "which": "the O whose bonds the defect changes most, or one of several such, which is on or near a site of its own, 2.0 Å from the nearest part of the defect", "neighbours_in_r²SCAN": "1 Ti at 2.03 Å and 3 Y at 2.32 to 2.37 Å", "Bader_charge_in_r²SCAN_e": -1.39, "against": "the line of O in the perfect crystal", "shift_eV": {"r²SCAN": 0.38, "HSE06": 0.42, "PBEsol": 0.35}, "agreement_between_methods": "The three methods agree on the sign. They span 0.07 eV, or 18% of their mean size.", "parts_in_r²SCAN_eV": {"initial_state": 0.61, "screening": -0.23}, "alignment_and_images_included_in_r²SCAN_eV": 0.23, "reference_sites_in_r²SCAN": [{"neighbours": "4 Y at 2.25 to 2.33 Å", "Bader_charge_e": -1.47}]}, {"line": "Y 3d", "atom": "Y9", "which": "of the Y at and around the defect, the one with the largest initial-state shift, which is on or near a site of its own, 3.5 Å from the nearest part of the defect", "neighbours_in_r²SCAN": "6 O at 2.24 to 2.37 Å", "Bader_charge_in_r²SCAN_e": 2.2, "against": "the line of Y on the same kind of site in the perfect crystal", "shift_eV": {"r²SCAN": 0.37, "HSE06": 0.39, "PBEsol": 0.35}, "shift_from_the_mean_line_of_all_its_sites_eV": {"r²SCAN": 0.35, "HSE06": 0.36, "PBEsol": 0.33}, "agreement_between_methods": "The three methods agree on the sign. They span 0.04 eV, or 11% of their mean size.", "parts_in_r²SCAN_eV": {"initial_state": 0.4, "screening": -0.03}, "alignment_and_images_included_in_r²SCAN_eV": 0.22, "reference_sites_in_r²SCAN": [{"share": 0.25, "neighbours": "6 O at 2.28 Å", "Bader_charge_e": 2.21, "shift_from_the_mean_eV": 0.08}, {"is_this_atom's": true, "share": 0.75, "neighbours": "6 O at 2.25 to 2.33 Å", "Bader_charge_e": 2.2, "shift_from_the_mean_eV": -0.03}]}], "structure_in_r²SCAN": {"shape": "One Ti lies on a 6-fold site of Y, with 6 O at 2.03 to 2.04 Å. The site of Y that holds Ti is of kind 1 of 2, which has 6 O at 2.28 Å in the perfect crystal.", "largest_force_eV_per_Å": 0.02, "triplet_above_the_closed_shell_at_this_structure_and_k_point_eV": 4.01, "nearest_and_most_shifted_atoms": {"columns": "atom, x, y and z (Å from the defect's middle), Bader charge (e), and initial-state shift (eV; O 1s and Y 3d) from its own site in the perfect crystal, or for one of the defect's own atoms from its reference", "rows": ["Ti1 0.000 0.000 0.000 +2.33 –", "O2 0.841 -1.336 -1.280 -1.39 +0.61", "O3 -1.281 0.841 -1.335 -1.39 +0.61", "O4 1.338 1.283 -0.840 -1.39 +0.61", "O5 -1.337 -1.282 0.844 -1.39 +0.61", "O6 1.283 -0.842 1.340 -1.39 +0.60", "O7 -0.842 1.339 1.284 -1.39 +0.60", "Y8 -0.023 2.617 -2.254 +2.20 +0.40", "Y9 2.256 0.025 -2.614 +2.20 +0.40", "Y10 -2.615 2.256 0.026 +2.20 +0.40", "Y11 2.616 -2.255 -0.021 +2.20 +0.40", "Y12 0.025 -2.615 2.257 +2.20 +0.40", "Y13 -2.255 -0.023 2.618 +2.20 +0.40", "Y14 -0.034 -2.639 -2.984 +2.20 +0.31", "Y15 -2.985 -0.035 -2.638 +2.20 +0.31", "Y16 -2.639 -2.985 -0.033 +2.20 +0.31"]}, "primitive_cell_Å": ["5.3045 5.3045 5.3045", "5.3045 -5.3045 -5.3045", "-5.3045 5.3045 -5.3045"], "supercell_matrix": [[-1, 1, 0], [0, -1, 1], [1, 2, 1]], "nearest_image_Å": 15}, "run_times": ["r²SCAN relaxation in VASP, with core levels and a triplet's single point (160 atoms): 1,680 s on 16 vCPUs (AMD EPYC).", "r²SCAN relaxation of the perfect cell in VASP, with core levels and Bader charges (160 atoms): 566 s on 16 vCPUs (AMD EPYC).", "r²SCAN single point in VASP, and its Bader charges in critic2, 2 runs (160 atoms): 466 to 779 s each on 16 vCPUs (AMD EPYC, Intel Xeon).", "r²SCAN single points without a core hole and with each, in VASP, from a semilocal warm-up, 3 runs (160 atoms): 897 to 3,636 s each on 16 vCPUs (AMD EPYC, Intel Xeon).", "HSE06 single point without a core hole, in VASP, from a semilocal warm-up, 2 runs (160 atoms): 3,303 to 3,844 s each on 16 vCPUs (AMD EPYC).", "HSE06 single point with a core hole, in VASP, from a semilocal warm-up, 5 runs (160 atoms): 3,004 to 4,935 s each on 16 vCPUs (AMD EPYC, Intel Xeon).", "PBEsol single points without a core hole and with each, in VASP, from a semilocal warm-up, 3 runs (160 atoms): 494 to 1,552 s each on 16 vCPUs (AMD EPYC, Intel Xeon).", "PBEsol single point without a core hole, in VASP, from a semilocal warm-up (160 atoms): 256 s on 16 vCPUs (AMD EPYC)."]}